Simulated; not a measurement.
{"formula": "NaAsSe2", "space_group": "Pbca", "property": "relaxed structure and ground state", "method": {"name": "PBEsol", "program": "dft", "in_general": "The crystal is relaxed with density functional theory in a plane-wave PAW code, using PBEsol, a GGA functional, with spin. DFT starts from a learned potential's guess (PET-MAD or PET-OMat) where that lies near the starting structure, and from the starting structure too where the guess goes far. A few collinear magnetic orders are tried wherever a moment survives, and the relaxation keeps the starting symmetry unless such an order lowers it. All this is at 0 K, for perfectly ordered crystals, without zero-point energy, spin–orbit coupling, a Hubbard U or long-range dispersion forces."}, "structure": {"cell": {"a": 5.742, "b": 24.208, "c": 11.761}, "sites": [["Na", "8c", 0.2267, 0.2511, 0.1238], ["Na", "8c", 0.2427, 0.4985, 0.6247], ["As", "8c", 0.2152, 0.6097, 0.8536], ["As", "8c", 0.2515, 0.1411, 0.3539], ["Se", "8c", 0.1828, 0.125, 0.1489], ["Se", "8c", 0.2267, 0.2367, 0.3735], ["Se", "8c", 0.217, 0.1251, 0.6485], ["Se", "8c", 0.2429, 0.5142, 0.8743]], "relaxed_in": "PBEsol", "starting_structure": "a measured one from the Crystallography Open Database", "before_relaxation": {"space_group": "Pbca", "cell": {"a": 5.83, "b": 24.27, "c": 11.82}, "sites": [["Na", "8c", 0.199, 0.2481, 0.1247], ["Na", "8c", 0.2401, 0.5007, 0.6266], ["As", "8c", 0.2122, 0.6122, 0.8565], ["As", "8c", 0.2252, 0.1385, 0.3559], ["Se", "8c", 0.1426, 0.1219, 0.1553], ["Se", "8c", 0.2031, 0.2331, 0.3734], ["Se", "8c", 0.2068, 0.1284, 0.6553], ["Se", "8c", 0.2405, 0.5182, 0.8761]]}}, "values": {"volume_Å3_per_atom": 25.55, "density_g_per_cm3": 4.16, "formation_energy_eV_per_atom": -0.511, "band_gap_eV": 1.02, "least_direct_gap_eV": 1.08, "magnetic_order": "none"}, "measured": ["Measured at an unlisted temperature: a = 5.830 Å, b = 24.270 Å and c = 11.820 Å (Eisenmann and Schäfer, Zeitschrift für anorganische und allgemeine Chemie 456, 87, 1979; COD 1527333). The relaxed volume is 2.2% smaller. In the measured cell, the relaxed fractional coordinates put every atom within 0.26 Å of its measured place."], "notes_on_the_results": {"notes": ["Relaxed NaAsSe₂: space group Pbca, 64 atoms in the primitive cell, 25.55 Å³ per atom, 4.16 g/cm³", "Neighbours: Na1 and Na2 have 6 Se at 2.89 to 3.09 Å [NaSe₆ octahedron, angles 77 to 104°]. As1 and As2 have 3 Se at 2.33 to 2.51 Å [AsSe₃ trigonal pyramid]. Se1 and Se3 have 2 As at 2.47 to 2.51 Å (98° apart) and 2 Na at 3.01 to 3.09 Å. Se2 and Se4 have 1 As at 2.33 Å and 4 Na at 2.89 to 2.96 Å.", "Formation energy: −0.511 eV per atom, from bcc Na (space group Im-3m), grey As (space group R-3m) and trigonal Se (space group P3_121).", "Magnetism: no moments survive from a start with parallel spins.", "Band gap (PBEsol): 1.02 eV, indirect, from a point near k = (0.33, 0, 0) to a point near k = (0.42, 0.02, 0.01). At their nearest, the two edges' k-points lie 0.09 Å⁻¹ apart. The least direct gap is 1.08 eV, at Γ. Here k is in the reciprocal axes of the conventional cell."]}, "run_times": {"this_calculation": ["The learned potential PET-MAD, first guess at the structure, which DFT may not use (64 atoms): 12 s on 4 vCPUs (Intel Xeon).", "PBEsol single point, 2 runs (64 atoms): 37 s (30 k-points) and 38 s (8 k-points, spin-polarised) on 16 vCPUs (AMD EPYC).", "PBEsol relaxation (64 atoms, 8 k-points, 7 steps): 56 s on 16 vCPUs (AMD EPYC).", "PBEsol single point with band energies, 5 runs (64 atoms, 8 k-points): from 33 s (bands at 17 k-points) to 2.3 min (bands at 33 k-points) on 16 vCPUs, summing to 7.3 min.", "Together these used 2.5 vCPU-hours."]}}